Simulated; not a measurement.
{"formula": "Y2V4Al3N3", "space_group": "C2/c", "property": "plasma frequency and Fermi velocity", "method": {"name": "r²SCAN", "program": "The DFT code and BoltzTraP2 26.3.1", "known_error": "In our tests on 28 metals, its plasma frequencies missed the measured ones by 13% in the median and were mostly too high, most of all in the magnets Fe and FeSn, at 1.7 and 2.6 times the measured."}, "notes": ["BoltzTraP2 interpolated the bands from 468 irreducible k-points. The sums over the Fermi surface are at 300 K, without spin–orbit coupling. The plasma frequency is Drude's, unscreened. All electrons are taken to have one mean free path λ, which isn't calculated. Correlations that make electrons heavier are left out.", "These are the figures of the magnetic order that is given, and can change much with that order.", "The remaining notes are on the crystal's structure and ground state.", "r²SCAN can give a metal moments that are too large, or that the real one lacks, and can choose the wrong order."], "structure": {"cell": {"a": 9.313, "b": 5.39, "c": 13.644, "beta": 103.09}, "sites": [["Y", "8f", 0.0416, 0.0798, 0.8845], ["V", "8f", 0.1075, 0.4111, 0.0714], ["V", "8f", 0.2291, 0.4207, 0.4286], ["Al", "4e", 0, 0.4265, 0.25], ["Al", "8f", 0.2464, 0.1638, 0.2503], ["N", "4c", 0.25, 0.25, 0], ["N", "8f", 0.0856, 0.2569, 0.4998]], "relaxed_in": "r²SCAN", "starting_structure": "a calculated one from the Open Quantum Materials Database"}, "values": {"plasma_frequency_eV": 1.57, "rms_fermi_velocity_1e5_m_per_s": 1.73, "resistivity_times_mean_free_path_1e-16_ohm_m2": 39.5, "lowest_plasma_frequency_eV": 0.94, "highest_plasma_frequency_eV": 1.83, "resistivity_times_mean_free_path_along_best_axis_1e-16_ohm_m2": 29.9, "resistivity_times_mean_free_path_along_worst_axis_1e-16_ohm_m2": 99.7}, "ground_state": {"method": "r²SCAN", "program": "dft", "energy_above_hull_meV_per_atom": 46, "magnetic_order": "antiferromagnetic"}, "notes_on_the_results": {"notes": ["The plasma frequency is 1.83 eV along b, 1.79 at 2° from a and 0.94 at 2° from the normal to the ab plane, with a root mean square of 1.57. On their own k-mesh, these sums have 0.44 states per eV and atom at the Fermi level.", "The resistivity times λ is 29.9 × 10⁻¹⁶ Ω m² along b, 30.8 along a and 99.7 normal to the ab plane, with a harmonic mean of 39.5."]}, "run_times": {"this_property": ["r²SCAN single point with band energies, 5 runs (24 atoms, 300 k-points, spin-polarised): from 2.3 min (bands at 70 k-points) to 4.2 min (bands at 468 k-points) on 16 vCPUs (AMD EPYC), summing to 16 min.", "BoltzTraP2, band interpolation and Boltzmann transport, 3 runs (24 atoms, 20 bands): from 4 s (70 irreducible k-points) to 5 s (468 irreducible k-points) on 4 vCPUs (AMD EPYC), summing to 13 s.", "Together these used 4.3 vCPU-hours."]}}